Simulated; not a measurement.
{"formula": "ZnGeAs2", "space_group": "I-42d", "property": "sound speeds, the Debye temperature, and rough estimates of the thermal conductivity", "method": {"name": "Christoffel's equation for sound, starting from the crystal as relaxed in BLYP", "program": "dft", "run_in": "BLYP", "by_quantity": ["Debye temperature, longitudinal speed of sound, transverse speed of sound: BLYP, from the elastic constants"], "in_general": "The elastic constants, from strained cells in the ground state's own method, give the speeds and the Debye temperature. Cahill's model gives the conductivity of a glass, and Slack's formula a rough one for the crystal, with no scattering calculated and the anharmonicity guessed from Poisson's ratio. In our test on 51 measured crystals, with r²SCAN's elastic constants, Slack's was typically off by a factor of 2.6, either way. The ground state's own program gives the stresses. Our own scripts fit the elastic constants to them, and apply the published formulas."}, "structure": {"cell": {"a": 5.869, "c": 11.599}, "sites": [["Zn", "4a", 0, 0, 0], ["Ge", "4b", 0, 0, 0.5], ["As", "8d", 0.2503, 0.25, 0.125]], "relaxed_in": "BLYP", "starting_structure": "a measured one from the Crystallography Open Database"}, "values": {"longitudinal_sound_speed_of_a_polycrystal_in_km/s": 4.45, "shear_sound_speed_of_a_polycrystal_in_km/s": 2.68, "Debye_mean_of_the_sound_speeds_in_km/s": 2.94, "highest_sound_speed_in_any_direction_in_km/s": 4.72, "lowest_sound_speed_in_any_direction_in_km/s": 2.24, "acoustic_impedance_of_a_polycrystal_in_MRayl": 21.3, "Debye_temperature_from_the_elastic_constants_in_K": 299, "least_lattice_thermal_conductivity_at_300_K_by_Cahill's_model_in_W/(m_K)": 0.6, "lattice_thermal_conductivity_at_300_K_by_Slack's_formula_in_W/(m_K)": null}, "notes_on_the_results": {"notes": ["Sound, from the elastic constants by the DFT code's BLYP: in a polycrystal 4.45 km/s lengthwise and 2.68 in shear, from a bulk modulus of 48.8 GPa, a shear modulus of 34.3 GPa and a density of 4.79 g/cm³. Its acoustic impedance is 21.3 MRayl.", "The three waves' speeds in km/s are 4.12, 3.02 and 2.98 along a; 4.11, 3.02 and 3.02 along c. Over all directions they range from 2.24 to 4.72.", "Debye temperature: 299 K, from a mean speed of 2.94 km/s, which is over the single crystal's directions and weights the slowest waves most.", "Cahill's model gives 0.60 W/(m K) at 300 K for the conductivity that its lattice would have as a glass, which is roughly the least that it could have.", "In BLYP it is a metal, whose electrons carry and scatter heat, so Slack's estimate is left out."]}, "run_times": {"this_calculation": ["BLYP relaxation in a fixed cell for the elastic constants, 4 runs (8 atoms, 12×12×12 k-mesh): from 79 s (5 steps) to 4.1 min (4 steps) on 16 vCPUs (Intel Xeon), summing to 10 min."]}}